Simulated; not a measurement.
{"formula": "C16H10O2S", "space_group": "P-1", "property": "spin–orbit splittings at the band edges", "method": {"name": "r²SCAN with spin–orbit coupling", "program": "dft", "known_error": "In our tests on 11 semiconductors with no atom heavier than tellurium, r²SCAN's split-off energies were typically 5% under the measured ones (in Carrier and Wei, arXiv:cond-mat/0403409), while its gaps are usually too narrow, and its spin splittings have had only one test against measurement (Sakano et al., arXiv:1205.3005)."}, "notes": ["The bands, and so the gap, were made self-consistent with spin–orbit coupling, with no atom moved.", "The crystal has an inversion, which with time reversal keeps every level twofold, so no band's spins are split.", "Coordinates of k are in the reciprocal axes of the conventional cell."], "caution": "The crystal's structure or ground state is in some doubt; see the notes after the results.", "structure": {"cell": {"a": 7.609, "b": 8.244, "c": 9.839, "alpha": 74.84, "beta": 91.44, "gamma": 86.02}, "sites": [["C", "2i", 0.0124, 0.3021, 0.1271], ["C", "2i", 0.0782, 0.2292, 0.9109], ["C", "2i", 0.1003, 0.7477, 0.1301], ["C", "2i", 0.1341, 0.2539, 0.0391], ["C", "2i", 0.1539, 0.3151, 0.5319], ["C", "2i", 0.1657, 0.6738, 0.9153], ["C", "2i", 0.1811, 0.16, 0.5027], ["C", "2i", 0.2229, 0.6976, 0.044], ["C", "2i", 0.2575, 0.4446, 0.4702], ["C", "2i", 0.3119, 0.1332, 0.4123], ["C", "2i", 0.3316, 0.9697, 0.3785], ["C", "2i", 0.3881, 0.4198, 0.3796], ["C", "2i", 0.4161, 0.9187, 0.7746], ["C", "2i", 0.4185, 0.2641, 0.35], ["C", "2i", 0.4423, 0.7675, 0.7429], ["C", "2i", 0.4777, 0.9437, 0.2792], ["H", "2i", 0.0544, 0.3241, 0.2263], ["H", "2i", 0.0525, 0.3353, 0.6022], ["H", "2i", 0.1015, 0.0576, 0.549], ["H", "2i", 0.1464, 0.767, 0.2295], ["H", "2i", 0.1755, 0.1952, 0.8423], ["H", "2i", 0.2735, 0.2378, 0.0696], ["H", "2i", 0.2384, 0.5671, 0.4913], ["H", "2i", 0.3134, 0.9397, 0.8436], ["H", "2i", 0.3616, 0.6782, 0.0764], ["H", "2i", 0.464, 0.525, 0.3327], ["O", "2i", 0.2359, 0.8572, 0.4246], ["O", "2i", 0.4982, 0.8075, 0.2504], ["S", "2i", 0.3162, 0.598, 0.8077]], "relaxed_in": "r²SCAN+rVV10", "starting_structure": "a measured one from the Crystallography Open Database"}, "values": {"r²SCAN_gap_without_the_coupling_eV": 1.67, "r²SCAN_gap_with_the_coupling_eV": 1.67, "valence_top_at": "zone-boundary point k = (0, 0, 0.5)", "conduction_bottom_at": "near k = (0.17, −0.17, 0.33)", "valence_spin_splitting_meV": 0, "valence_spin_splitting_coefficient_α_eV_Å": 0, "conduction_spin_splitting_meV": 0, "conduction_spin_splitting_coefficient_α_eV_Å": 0}, "ground_state": {"method": "r²SCAN+rVV10", "program": "dft", "energy_above_hull_meV_per_atom": 233, "magnetic_order": "none"}, "notes_on_the_results": {"notes": ["Without the coupling, neither edge is a threefold level that lies clear of the other bands, so no split-off energy is given.", "The remaining notes are on the crystal's structure and ground state.", "Its volume ends 7% smaller than in the measured structure from which it began. The calculation leaves out thermal and zero-point expansion.", "In our tests on crystals of molecules, so narrow a gap in r²SCAN+rVV10 was typically 25 to 40% narrower than HSE06's, which may itself be too narrow."]}, "run_times": {"this_property": ["r²SCAN single point, 2 runs (58 atoms): 7 s (18 k-points) and 17 s (72 k-points) on 16 vCPUs (AMD EPYC).", "r²SCAN single point with band energies, 2 runs (58 atoms, 18 k-points): 13 s (bands at 46 k-points) and 28 s (bands at 80 k-points) on 16 vCPUs (AMD EPYC).", "r²SCAN+SOC single point with band energies (58 atoms, 18 k-points, with a search for the band edges over many further k-points): 33 s on 16 vCPUs (AMD EPYC).", "Together these used 26 vCPU-minutes."]}}